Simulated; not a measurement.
{"step": "CH3NC(CH3)NCH2* → CH3NC(CH3)NCH* + H*", "face": "Ni(111)", "about": "Part of a network of reactions for the thermal atomic layer deposition of Ni on itself. The slab was cut from the crystal at rev-vdW-DF2's lattice (a = 3.497 Å), and is 6.1 Å thick, with its lowest 50% of atoms held. It's a magnet in rev-vdW-DF2, with up to 0.7 μB on an atom, and the learned potentials that proposed its structures take no spin. In rev-vdW-DF2's tests of this slab with Cl, CO and an adatom, a finer k-mesh than the energies' moved an energy of adsorption by up to 0.01 eV (0.8%), a wider cell (where the site was the same) by 0.007 eV (0.4%), and more held layers by 0.01 eV (0.6%), where the percentages are of those energies' mean size. r²SCAN+rVV10 makes the clean slab a stronger magnet than rev-vdW-DF2 does (0.81 μB an atom against 0.65), and can stand apart on it: counted from CH₄ and H₂, it puts a C atom 0.48 eV higher, against at most 0.13 on the pure metals without spin.", "method": "Plane-wave PAW DFT in our DFT code. rev-vdW-DF2 made the structures and vibrations, from starts that learned potentials proposed, and r²SCAN+rVV10, optB88-vdW and RPBE are single points on those structures. optB88-vdW is close kin to rev-vdW-DF2, so their agreement shows little, and RPBE has no dispersion, so it binds large fragments too weakly. A star marks what is adsorbed. Each fragment is alone in its cell on a clean face, where a film that grows is crowded and rough. Energies are electronic, with no zero-point energy unless they say so. The slab is Ni64, with its lowest 32 atoms held, in a cell of 0.85 nm² by 25 Å, with a dipole correction. Its k-mesh is 2×2 shifted for structures and 3×3 shifted for energies, which are extrapolated from a Gaussian smearing of 0.2 eV. Each energy had a search for lower electronic states. rev-vdW-DF2's also tested for a magnet, and the other methods have spin only where it found one. Wavenumbers are with the slab held still, so by the reduced mass the stretch of a bond to one of its atoms is too low, by up to about half where that atom is much the lighter. Reactants and products are each at their lowest found, and apart, from runs that aren't among those timed here. Free molecules and solids were relaxed in rev-vdW-DF2 too, in cells and meshes of their own, and each method has one cutoff for them and the slab. Atoms count as bonded within 1.22 times the sum of their covalent radii plus 0.1 Å, and hollows of different stacking aren't told apart.", "search": "The learned potential PET-MAD began 18 scans and 40 guesses with the bonds half made, and refined the lowest, which it also tried at 24 other places. Another learned potential climbed from 32 copies of the lowest tops. DFT tried 3 of the lowest paths, and a lower one may exist. Moves between sites and conformers are taken to be faster than the step. One calculator jumped between all these structures, which is the likely cause of any warning on its trajectory's energy.", "known_errors": ["Against 15 barriers of small molecules on Ru, Rh, Ir and NiAl, derived from measurements (three are those of functionals that match molecular beams, one of them RPBE), the mean absolute error was 0.41 eV (46% of the mean size) in rev-vdW-DF2, 0.50 (55%) in r²SCAN+rVV10, 0.35 (39%) in optB88-vdW and 0.16 (18%) in RPBE. On average rev-vdW-DF2 put the 7 from the gas 0.56 eV (77%) too low, the 5 splittings on the surface 0.29 eV (31%) too low and the 3 recombinations 0.28 eV (22%) too high. In rev-vdW-DF2, 29 differences between them of over 0.2 eV (0.87 on average) were 58% off, and 86% had the right sign. So rev-vdW-DF2 missed our pass mark (0.2 eV and 25%, with differences under 50% off and 85% right in sign). RPBE met it. Trends between faces are barely tested. No measured case had a halogen, a precursor or a large ligand, or was on Mo or a silicide.", "A random 162 steps were searched again on PET-MAD alone, about three times as hard and from another seed. In rev-vdW-DF2 its top was over 0.1 eV lower (about 14% of a typical barrier) in 24, and that much higher in 11. Only 10 of the lower ones were converged saddles that lead to the products, and those were at most 0.5 eV lower.", "As a test of the program alone, VASP made r²SCAN+rVV10 single points on the same structures for 1099 steps of smaller fragments without spin. Its barriers differed from our DFT code's by a mean 0.004 eV (0.6% of their mean size), and by at most 0.03."], "outcome": "The top is a saddle that was converged on DFT's forces, with a negative curvature along its mode. DFT relaxations from its two sides gave the structures before and after it. Those could stop at 0.05 eV/Å, so either may be a shelf and no true minimum.", "top_above_the_reactants_eV": {"rev-vdW-DF2": 0.57, "r²SCAN+rVV10": 0.6, "optB88-vdW": 0.68, "RPBE": 0.68, "range": "0.11 eV, 17% of their mean size (0.11 eV without RPBE)"}, "top_above_the_free_molecule_eV": {"rev-vdW-DF2": -2.03, "r²SCAN+rVV10": -2.4, "optB88-vdW": -1.92, "RPBE": -0.34, "range": "2.06 eV, 123% of their mean size (0.48 eV without RPBE)", "signs": "agree"}, "reaction_energy_eV": {"rev-vdW-DF2": -0.09, "r²SCAN+rVV10": -0.03, "optB88-vdW": 0.01, "RPBE": 0.04, "range": "0.13 eV, of values near zero (0.10 eV without RPBE)", "signs": "differ, but only by RPBE's"}, "rates": {"about": "By transition-state theory, at kT/h over the highest in free energy of the top and the two sides, with no tunnelling, diffusion or count of equivalent paths. Where two fragments meet, a constant is per site, and is to be multiplied by both coverages. The adsorbate's atoms vibrate harmonically on a rigid slab, with imaginary modes and those under 50 cm⁻¹ raised to that, which understates the entropy of what is loosely bound.", "°C": [200, 300, 400], "forward": {"rev-vdW-DF2_zero_point_change_to_the_top_eV": -0.15, "rev-vdW-DF2_prefactor_over_the_top_at_300_°C_per_s": "1.3e+13", "log10_rate_constant_per_s": {"rev-vdW-DF2": [8.6, 9.4, 10.0], "r²SCAN+rVV10": [8.2, 9.1, 9.8], "optB88-vdW": [7.4, 8.5, 9.2], "RPBE": [7.4, 8.5, 9.2], "range": [1.2, 0.9, 0.8], "range_without_RPBE": [1.2, 0.9, 0.8]}}, "backward": {"rev-vdW-DF2_zero_point_change_to_the_top_eV": -0.02, "rev-vdW-DF2_prefactor_over_the_top_at_300_°C_per_s": "1.4e+13", "log10_rate_constant_per_s": {"rev-vdW-DF2": [6.3, 7.6, 8.5], "r²SCAN+rVV10": [6.6, 7.8, 8.6], "optB88-vdW": [6.2, 7.5, 8.3], "RPBE": [6.5, 7.7, 8.6], "range": [0.4, 0.3, 0.3], "range_without_RPBE": [0.4, 0.3, 0.3]}}, "from_the_gas": {"about": "Of an ideal gas that is trapped at every collision, and then either leaves or takes this step, on 15 sites a nm².", "collisions_per_site_and_s_at_10_Pa": [8800.0, 8000.0, 7400.0], "log10_chance_per_collision": {"rev-vdW-DF2": [0.0, 0.0, 0.0], "r²SCAN+rVV10": [0.0, 0.0, 0.0], "optB88-vdW": [0.0, 0.0, 0.0], "RPBE": [-1.3, -2.0, -2.4], "range": [1.3, 2.0, 2.4], "range_without_RPBE": [0.0, 0.0, 0.0]}}}, "in_rev-vdW-DF2": {"apart": {"CH3NC(CH3)NCH2*": "C to 1 Ni; N to 2 Ni; N to 1 Ni", "CH3NC(CH3)NCH*": "C to 2 Ni; N to 2 Ni; N to 1 Ni", "H*": "H to 3 Ni"}, "along_the_path": {"before": {"eV_against_the_top_on_the_structures_mesh": -0.55, "parting_C1–H2_Å": 1.1, "bonded": "C to 1 Ni; N to 2 Ni; N to 1 Ni"}, "top": {"eV_against_the_top_on_the_structures_mesh": 0.0, "parting_C1–H2_Å": 1.62, "bonded": "C to 2 Ni; H to 1 Ni; N to 2 Ni; N to 1 Ni"}, "after": {"eV_against_the_top_on_the_structures_mesh": -0.59, "parting_C1–H2_Å": 2.69, "bonded": "C to 2 Ni; H to 3 Ni; N to 2 Ni; N to 1 Ni"}}, "at_the_top": {"bonds_to_the_slab_Å": {"C1–Ni(s)": [1.88, 2.03], "H2–Ni(s)": [1.51], "N4–Ni(s)": [1.96, 2.01], "N10–Ni(s)": [1.95]}, "own_bonds_Å": {"C1–N4": 1.38, "N4–C5": 1.39, "C5–C6": 1.5, "C5–N10": 1.3, "N10–C11": 1.46}, "bader_charge_e": -0.55, "bader_charges_e": {"C1": 0.18, "N4": -1.13, "C5": 1.0, "C6": 0.02, "N10": -1.11, "C11": 0.33}, "work_function_eV": {"clean": 5.33, "with_it": 3.56}, "d_band_centre_of_the_bonded_atoms_when_clean_eV": -1.46, "moment_of_the_cell_μB": {"clean": 41.45, "with_it": 40.33}, "largest_move_of_a_slab_atom_Å": 0.19, "wavenumbers_cm-1": "865i 21 57 94 100 137 198 217 260 275 318 342 473 527 551 579 655 798 851 958 998 1053 1075 1119 1179 1205 1298 1351 1382 1414 1422 1432 1441 1554 1804 2907 2945 2968 2988 2992 2997 3050", "structure_Å": "C1 0.00 0.00 1.54; H2 -1.05 1.24 1.47; H3 0.63 0.29 2.40; N4 -0.68 -1.20 1.58; C5 -0.57 -2.19 2.55; C6 -0.42 -1.81 3.99; H7 -0.29 -0.73 4.11; H8 0.45 -2.33 4.44; H9 -1.31 -2.12 4.56; N10 -0.65 -3.40 2.10; C11 -0.62 -4.53 3.01; H12 -1.17 -4.32 3.95; H13 0.42 -4.81 3.26; H14 -1.08 -5.40 2.52; Ni(s) -0.60 0.97 0.05; Ni(s) 0.66 -1.24 0.08; Ni(s) -1.87 -1.29 0.04; Ni(s) -0.61 -3.52 0.15"}}, "notes": ["No barrier was sought between the gas and its adsorbed state."], "run_times": ["a search for a fragment's poses with the learned potential PET-MAD (78 atoms): 562 s on 16 vCPUs (AMD EPYC).", "a search for a step's saddles with the learned potential PET-MAD (78 atoms): 578 s on 16 vCPUs (AMD EPYC).", "rev-vdW-DF2 search for a saddle and its ends in our DFT code, with the learned potential PET-MAD choosing the steps (78 atoms): 1,589 s on 16 vCPUs (AMD EPYC).", "rev-vdW-DF2 relaxation of a slab in our DFT code (64 atoms): 78 s on 16 vCPUs (AMD EPYC).", "rev-vdW-DF2 single point on a slab in our DFT code, with a search for lower electronic states, 3 runs (64 to 78 atoms): 123 to 297 s each on 16 vCPUs (AMD EPYC).", "r²SCAN+rVV10 single point on a slab in our DFT code, with a search for lower electronic states, 2 runs (64 to 78 atoms): 859 to 1,304 s each on 16 vCPUs (AMD EPYC, Intel Xeon).", "optB88-vdW single point on a slab in our DFT code, with a search for lower electronic states, 2 runs (64 to 78 atoms): 195 to 463 s each on 16 vCPUs (AMD EPYC, Intel Xeon).", "RPBE single point on a slab in our DFT code, with a search for lower electronic states, 2 runs (64 to 78 atoms): 187 to 228 s each on 16 vCPUs (Intel Xeon).", "searches for saddles and their ends with a learned potential, and not DFT (78 atoms): 20 s on one shared H100.", "rev-vdW-DF2 force constants of an adsorbate by finite differences in our DFT code, 3 runs (78 atoms): 736 to 1,565 s each on 16 vCPUs (AMD EPYC, Intel Xeon)."]}